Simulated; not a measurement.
{"material": "amorphous Ho₀.₇Si₀.₃O₁.₆₅ on 4H-SiC", "family": "amorphous insulators on GaN and silicon carbide", "design": {"channel": "4H-SiC", "host": "Ho", "guest": "Si", "share": 0.3, "nitrogen": 0}, "what": "one periodic stack of amorphous Ho₀.₇Si₀.₃O₁.₆₅ and 4H-SiC(0001), with two interfaces", "formula": "Ho26C120H24O73Si131", "method": "Quenched from the melt with the learned potential PET-MAD, and partly relaxed in r²SCAN (our DFT code) with the channel's inner planes held. The barriers use this stack's line-up, HSE06 edges for the channel, and dielectric-dependent PBE0 edges for the vibrating glass. The channel is two mirrored halves, whose backs are capped with hydrogen and face each other across a gap.", "check_against_measurements": {"summary": "Barriers for holes were compared with 18 photoemission values from three groups, mostly of simple oxides on GaN. A change of insulator within one group's values was 0.63 eV off, against 1.03 eV for predicting no change, but among the metal oxides alone it was hardly better than predicting no change. Barriers for electrons failed the same check (1.6 eV off, no better than no change), and oxynitrides, the interface's own dipole and the other properties are unchecked.", "properties": {"barrier for holes": {"bar": "missed, with an error in a change of 0.63 eV, where 0.5 was allowed and predicting no change gives 1.03", "least_change_taken_as_resolved": "0.65 eV"}}, "failed": {"barrier for electrons": "an error in a change of 1.63 eV, against a bar of 0.50 and 1.60 for predicting no change"}}, "known_limit": "Against 12 measured cases on GaN and SiC, ten of this method's conduction edges were within about 0.8 eV, as often high as low. MgO's was about 3 eV too low, and that of an oxide of Al and Ti 1.5 eV too high. So a change in the barrier for electrons between insulators was no better than predicting none. Where our DFT code holds a lanthanide's 4f shell in the core, it uses pslibrary's PAW files with an added f projector. That projector was set by agreement with VASP, so a repeat in VASP isn't wholly independent.", "caveats": ["The learned potential treated Ho as Y. DFT has Ho with its 4f shell in the core, so the edges leave out any 4f levels.", "By our own rule, a cell is partly crystallised if its cations' strongest Bragg peak is over half a perfect crystal's. Glassy ones have 0.15 to 0.4 of it, and some lie between.", "The hybrid's gaps of these glasses can miss those of real films by about 2 eV either way. Silica's is 9.9 eV against a measured 8.9 (Afanas'ev and Stesmans, 2000), and MgO's barriers on GaN are 2.3 eV for holes and 0.1 for electrons, against a measured 1.2 and 2.8 (Supardan and colleagues, 2019)."], "quench_ps": 13.8, "partly_crystallised": false, "strongest_bragg_peak_of_the_cations": 0.27, "barriers_ev": {"electrons": 0.582, "holes": 2.651}, "r2scan_gap_at_one_k_point_ev": 2.611, "largest_force_left_ev_angstrom": 0.052, "structure_from_learned_potential": {"lattice_angstrom": [[9.228, 5.328, 0.0], [-9.228, 5.328, 0.0], [0.0, 0.0, 45.214]], "sites_fractional": [["Si", 0.9978, 0.5051, 0.6064], ["Si", 0.1602, 0.8344, 0.6059], ["Si", 0.9971, 0.0037, 0.6051], ["Si", 0.1661, 0.3365, 0.6041], ["Si", 0.3336, 0.6699, 0.6076], ["Si", 0.3249, 0.1657, 0.6055], ["Si", 0.5038, 0.5006, 0.6083], ["Si", 0.6648, 0.8386, 0.607], ["Si", 0.501, 0.0057, 0.6058], ["Si", 0.6639, 0.3347, 0.6063], ["Si", 0.8297, 0.6728, 0.6053], ["Si", 0.8372, 0.1746, 0.606], ["C", 0.1669, 0.6697, 0.5927], ["C", 0.3308, 0.0019, 0.5927], ["C", 0.1635, 0.1692, 0.5906], ["C", 0.3368, 0.5033, 0.5938], ["C", 0.4979, 0.8363, 0.5927], ["C", 0.496, 0.3331, 0.5931], ["C", 0.6613, 0.669, 0.5926], ["C", 0.8312, 0.0032, 0.5923], ["C", 0.668, 0.1713, 0.5921], ["C", 0.8302, 0.5028, 0.5925], ["C", 0.9975, 0.8375, 0.5914], ["C", 0.002, 0.3403, 0.5918], ["Si", 0.167, 0.6672, 0.5508], ["Si", 0.3328, 0.0002, 0.5506], ["Si", 0.166, 0.1668, 0.5496], ["Si", 0.3347, 0.501, 0.5509], ["Si", 0.4994, 0.8336, 0.5508], ["Si", 0.4993, 0.3336, 0.5507], ["Si", 0.665, 0.6668, 0.5507], ["Si", 0.8326, 0.0001, 0.5506], ["Si", 0.667, 0.1676, 0.5505], ["Si", 0.8328, 0.5002, 0.5507], ["Si", 0.9996, 0.8341, 0.5501], ["Si", 0.0002, 0.3346, 0.5502], ["C", 0.1667, 0.5, 0.5366], ["C", 0.3333, 0.8333, 0.5366], ["C", 0.1667, 1.0, 0.5366], ["C", 0.3333, 0.3333, 0.5366], ["C", 0.5, 0.6667, 0.5366], ["C", 0.5, 0.1667, 0.5366], ["C", 0.6667, 0.5, 0.5366], ["C", 0.8333, 0.8333, 0.5366], ["C", 0.6667, 1.0, 0.5366], ["C", 0.8333, 0.3333, 0.5366], ["C", 0.0, 0.6667, 0.5366], ["C", 0.0, 0.1667, 0.5366], ["Si", 0.1667, 0.5, 0.4947], ["Si", 0.3333, 0.8333, 0.4947], ["Si", 0.1667, 1.0, 0.4947], ["Si", 0.3333, 0.3333, 0.4947], ["Si", 0.5, 0.6667, 0.4947], ["Si", 0.5, 0.1667, 0.4947], ["Si", 0.6667, 0.5, 0.4947], ["Si", 0.8333, 0.8333, 0.4947], ["Si", 0.6667, 1.0, 0.4947], ["Si", 0.8333, 0.3333, 0.4947], ["Si", 0.0, 0.6667, 0.4947], ["Si", 0.0, 0.1667, 0.4947], ["C", 0.1667, 0.6667, 0.4808], ["C", 0.3333, 0.0, 0.4808], ["C", 0.1667, 0.1667, 0.4808], ["C", 0.3333, 0.5, 0.4808], ["C", 0.5, 0.8333, 0.4808], ["C", 0.5, 0.3333, 0.4808], ["C", 0.6667, 0.6667, 0.4808], ["C", 0.8333, 0.0, 0.4808], ["C", 0.6667, 0.1667, 0.4808], ["C", 0.8333, 0.5, 0.4808], ["C", 0.0, 0.8333, 0.4808], ["C", 0.0, 0.3333, 0.4808], ["Si", 0.1667, 0.6667, 0.439], ["Si", 0.3333, 0.0, 0.439], ["Si", 0.1667, 0.1667, 0.439], ["Si", 0.3333, 0.5, 0.439], ["Si", 0.5, 0.8333, 0.439], ["Si", 0.5, 0.3333, 0.439], ["Si", 0.6667, 0.6667, 0.439], ["Si", 0.8333, 0.0, 0.439], ["Si", 0.6667, 0.1667, 0.439], ["Si", 0.8333, 0.5, 0.439], ["Si", 0.0, 0.8333, 0.439], ["Si", 0.0, 0.3333, 0.439], ["C", 1.0, 0.5, 0.4252], ["C", 0.1667, 0.8333, 0.4252], ["C", 0.0, 0.0, 0.4252], ["C", 0.1667, 0.3333, 0.4252], ["C", 0.3333, 0.6667, 0.4252], ["C", 0.3333, 0.1667, 0.4252], ["C", 0.5, 0.5, 0.4252], ["C", 0.6667, 0.8333, 0.4252], ["C", 0.5, 1.0, 0.4252], ["C", 0.6667, 0.3333, 0.4252], ["C", 0.8333, 0.6667, 0.4252], ["C", 0.8333, 0.1667, 0.4252], ["Si", 1.0, 0.5, 0.3833], ["Si", 0.1667, 0.8333, 0.3833], ["Si", 0.0, 0.0, 0.3833], ["Si", 0.1667, 0.3333, 0.3833], ["Si", 0.3333, 0.6667, 0.3833], ["Si", 0.3333, 0.1667, 0.3833], ["Si", 0.5, 0.5, 0.3833], ["Si", 0.6667, 0.8333, 0.3833], ["Si", 0.5, 1.0, 0.3833], ["Si", 0.6667, 0.3333, 0.3833], ["Si", 0.8333, 0.6667, 0.3833], ["Si", 0.8333, 0.1667, 0.3833], ["C", 0.1667, 0.6667, 0.3694], ["C", 0.3333, 0.0, 0.3694], ["C", 0.1667, 0.1667, 0.3694], ["C", 0.3333, 0.5, 0.3694], ["C", 0.5, 0.8333, 0.3694], ["C", 0.5, 0.3333, 0.3694], ["C", 0.6667, 0.6667, 0.3694], ["C", 0.8333, 0.0, 0.3694], ["C", 0.6667, 0.1667, 0.3694], ["C", 0.8333, 0.5, 0.3694], ["C", 0.0, 0.8333, 0.3694], ["C", 0.0, 0.3333, 0.3694], ["H", 0.1667, 0.6667, 0.3457], ["H", 0.3333, 0.0, 0.3457], ["H", 0.1667, 0.1667, 0.3457], ["H", 0.3333, 0.5, 0.3457], ["H", 0.5, 0.8333, 0.3457], ["H", 0.5, 0.3333, 0.3457], ["H", 0.6667, 0.6667, 0.3457], ["H", 0.8333, 0.0, 0.3457], ["H", 0.6667, 0.1667, 0.3457], ["H", 0.8333, 0.5, 0.3457], ["H", 0.0, 0.8333, 0.3457], ["H", 0.0, 0.3333, 0.3457], ["Si", 0.0041, 0.4997, 0.9994], ["Si", 0.1672, 0.8323, 0.0004], ["Si", 0.0061, 0.003, 0.9989], ["Si", 0.1729, 0.3355, 0.9995], ["Si", 0.3327, 0.6672, 0.9992], ["Si", 0.3398, 0.1739, 0.0004], ["Si", 0.5014, 0.5076, 0.0002], ["Si", 0.6697, 0.8365, 0.0003], ["Si", 0.4957, 0.9979, 0.9995], ["Si", 0.6709, 0.3329, 0.9988], ["Si", 0.837, 0.671, 0.9981], ["Si", 0.8419, 0.1686, 0.9998], ["C", 0.1674, 0.6666, 0.0139], ["C", 0.3333, 0.0021, 0.0138], ["C", 0.1707, 0.1685, 0.0137], ["C", 0.3352, 0.5031, 0.0142], ["C", 0.5008, 0.8343, 0.0134], ["C", 0.5068, 0.34, 0.0133], ["C", 0.6711, 0.6703, 0.0134], ["C", 0.8378, 0.0015, 0.0136], ["C", 0.6689, 0.1652, 0.0125], ["C", 0.8362, 0.5021, 0.0121], ["C", 0.0014, 0.8343, 0.0135], ["C", 0.0043, 0.335, 0.0139], ["Si", 0.1667, 0.6663, 0.0556], ["Si", 0.3331, 0.0003, 0.0556], ["Si", 0.1671, 0.1668, 0.0554], ["Si", 0.3334, 0.5005, 0.0557], ["Si", 0.5, 0.8335, 0.0554], ["Si", 0.5014, 0.3347, 0.0554], ["Si", 0.6677, 0.6673, 0.0555], ["Si", 0.8342, 0.0003, 0.0555], ["Si", 0.667, 0.1663, 0.0551], ["Si", 0.8337, 0.5006, 0.0549], ["Si", 0.9999, 0.8334, 0.0554], ["Si", 0.0008, 0.3337, 0.0555], ["C", 0.1667, 0.5, 0.0695], ["C", 0.3333, 0.8333, 0.0695], ["C", 0.1667, 1.0, 0.0695], ["C", 0.3333, 0.3333, 0.0695], ["C", 0.5, 0.6667, 0.0695], ["C", 0.5, 0.1667, 0.0695], ["C", 0.6667, 0.5, 0.0695], ["C", 0.8333, 0.8333, 0.0695], ["C", 0.6667, 1.0, 0.0695], ["C", 0.8333, 0.3333, 0.0695], ["C", 0.0, 0.6667, 0.0695], ["C", 0.0, 0.1667, 0.0695], ["Si", 0.1667, 0.5, 0.1114], ["Si", 0.3333, 0.8333, 0.1114], ["Si", 0.1667, 1.0, 0.1114], ["Si", 0.3333, 0.3333, 0.1114], ["Si", 0.5, 0.6667, 0.1114], ["Si", 0.5, 0.1667, 0.1114], ["Si", 0.6667, 0.5, 0.1114], ["Si", 0.8333, 0.8333, 0.1114], ["Si", 0.6667, 1.0, 0.1114], ["Si", 0.8333, 0.3333, 0.1114], ["Si", 0.0, 0.6667, 0.1114], ["Si", 0.0, 0.1667, 0.1114], ["C", 0.1667, 0.6667, 0.1253], ["C", 0.3333, 0.0, 0.1253], ["C", 0.1667, 0.1667, 0.1253], ["C", 0.3333, 0.5, 0.1253], ["C", 0.5, 0.8333, 0.1253], ["C", 0.5, 0.3333, 0.1253], ["C", 0.6667, 0.6667, 0.1253], ["C", 0.8333, 0.0, 0.1253], ["C", 0.6667, 0.1667, 0.1253], ["C", 0.8333, 0.5, 0.1253], ["C", 0.0, 0.8333, 0.1253], ["C", 0.0, 0.3333, 0.1253], ["Si", 0.1667, 0.6667, 0.1671], ["Si", 0.3333, 0.0, 0.1671], ["Si", 0.1667, 0.1667, 0.1671], ["Si", 0.3333, 0.5, 0.1671], ["Si", 0.5, 0.8333, 0.1671], ["Si", 0.5, 0.3333, 0.1671], ["Si", 0.6667, 0.6667, 0.1671], ["Si", 0.8333, 0.0, 0.1671], ["Si", 0.6667, 0.1667, 0.1671], ["Si", 0.8333, 0.5, 0.1671], ["Si", 0.0, 0.8333, 0.1671], ["Si", 0.0, 0.3333, 0.1671], ["C", 1.0, 0.5, 0.1809], ["C", 0.1667, 0.8333, 0.1809], ["C", 0.0, 0.0, 0.1809], ["C", 0.1667, 0.3333, 0.1809], ["C", 0.3333, 0.6667, 0.1809], ["C", 0.3333, 0.1667, 0.1809], ["C", 0.5, 0.5, 0.1809], ["C", 0.6667, 0.8333, 0.1809], ["C", 0.5, 1.0, 0.1809], ["C", 0.6667, 0.3333, 0.1809], ["C", 0.8333, 0.6667, 0.1809], ["C", 0.8333, 0.1667, 0.1809], ["Si", 1.0, 0.5, 0.2227], ["Si", 0.1667, 0.8333, 0.2227], ["Si", 0.0, 0.0, 0.2227], ["Si", 0.1667, 0.3333, 0.2227], ["Si", 0.3333, 0.6667, 0.2227], ["Si", 0.3333, 0.1667, 0.2227], ["Si", 0.5, 0.5, 0.2227], ["Si", 0.6667, 0.8333, 0.2227], ["Si", 0.5, 1.0, 0.2227], ["Si", 0.6667, 0.3333, 0.2227], ["Si", 0.8333, 0.6667, 0.2227], ["Si", 0.8333, 0.1667, 0.2227], ["C", 0.1667, 0.6667, 0.2367], ["C", 0.3333, 0.0, 0.2367], ["C", 0.1667, 0.1667, 0.2367], ["C", 0.3333, 0.5, 0.2367], ["C", 0.5, 0.8333, 0.2367], ["C", 0.5, 0.3333, 0.2367], ["C", 0.6667, 0.6667, 0.2367], ["C", 0.8333, 0.0, 0.2367], ["C", 0.6667, 0.1667, 0.2367], ["C", 0.8333, 0.5, 0.2367], ["C", 0.0, 0.8333, 0.2367], ["C", 0.0, 0.3333, 0.2367], ["H", 0.1667, 0.6667, 0.2604], ["H", 0.3333, 0.0, 0.2604], ["H", 0.1667, 0.1667, 0.2604], ["H", 0.3333, 0.5, 0.2604], ["H", 0.5, 0.8333, 0.2604], ["H", 0.5, 0.3333, 0.2604], ["H", 0.6667, 0.6667, 0.2604], ["H", 0.8333, 0.0, 0.2604], ["H", 0.6667, 0.1667, 0.2604], ["H", 0.8333, 0.5, 0.2604], ["H", 0.0, 0.8333, 0.2604], ["H", 0.0, 0.3333, 0.2604], ["O", 0.5747, 0.6878, 0.7281], ["O", 0.6714, 0.8357, 0.9636], ["O", 0.5221, 0.4935, 0.6466], ["Ho", 0.3678, 0.4549, 0.8113], ["O", 0.536, 0.69, 0.8006], ["O", 0.8235, 0.6854, 0.6403], ["O", 0.3266, 0.5353, 0.7047], ["O", 0.3591, 0.1915, 0.9643], ["O", 0.4521, 0.281, 0.688], ["O", 0.6258, 0.3984, 0.8864], ["Si", 0.9692, 0.6896, 0.7911], ["Ho", 0.1428, 0.4927, 0.6751], ["O", 0.9579, 0.7617, 0.7161], ["O", 0.167, 0.3229, 0.6413], ["Ho", 0.3069, 0.1904, 0.7247], ["O", 0.9283, 0.2709, 0.8408], ["Ho", 0.9542, 0.1967, 0.7215], ["Ho", 0.324, 0.91, 0.6729], ["O", 0.6467, 0.3324, 0.6426], ["O", 0.0681, 0.0962, 0.7505], ["O", 0.9709, 0.4072, 0.7095], ["O", 0.5045, 0.2965, 0.751], ["Ho", 0.8486, 0.3849, 0.8679], ["O", 0.1775, 0.3364, 0.964], ["Si", 0.1532, 0.1717, 0.6557], ["Ho", 0.5123, 0.9711, 0.7367], ["O", 0.2747, 0.9766, 0.8382], ["O", 0.2883, 0.2905, 0.857], ["O", 0.1478, 0.8296, 0.787], ["Ho", 0.843, 0.8764, 0.9325], ["O", 0.0074, 0.497, 0.9627], ["O", 0.8742, 0.6175, 0.887], ["Ho", 0.8185, 0.8232, 0.7365], ["O", 0.0833, 0.2129, 0.8964], ["O", 0.6565, 0.6353, 0.912], ["Si", 0.5236, 0.249, 0.784], ["O", 0.4086, 0.0655, 0.7846], ["O", 0.9505, 0.6489, 0.8256], ["O", 0.35, 0.7246, 0.7464], ["Ho", 0.67, 0.1224, 0.9362], ["O", 0.7011, 0.1644, 0.7165], ["Ho", 0.0058, 0.6585, 0.9335], ["O", 0.0127, 0.0303, 0.6415], ["Si", 0.2578, 0.5748, 0.8787], ["O", 0.9407, 0.2333, 0.7688], ["Si", 0.2571, 0.3032, 0.8922], ["Si", 0.0292, 0.1538, 0.7809], ["Ho", 0.1428, 0.7386, 0.7362], ["O", 0.477, 0.0722, 0.9011], ["O", 0.6602, 0.847, 0.6432], ["Si", 0.3982, 0.6018, 0.7381], ["O", 0.3819, 0.7362, 0.8892], ["O", 0.0056, 0.9996, 0.9628], ["Ho", 0.7654, 0.1544, 0.8074], ["O", 0.6751, 0.9362, 0.9097], ["O", 0.8451, 0.6813, 0.9608], ["Ho", 0.4872, 0.6951, 0.9323], ["O", 0.1455, 0.8323, 0.6417], ["O", 0.8103, 0.9792, 0.7069], ["O", 0.9077, 0.0322, 0.8033], ["O", 0.2695, 0.5376, 0.8451], ["O", 0.1052, 0.8664, 0.9085], ["Ho", 0.7703, 0.3819, 0.7329], ["Ho", 0.4569, 0.2093, 0.8613], ["Ho", 0.5373, 0.3831, 0.9371], ["O", 0.6153, 0.9525, 0.7771], ["O", 0.8643, 0.7557, 0.7823], ["O", 0.998, 0.5123, 0.6424], ["O", 0.3318, 0.6695, 0.9633], ["O", 0.377, 0.8301, 0.8108], ["O", 0.4945, 0.8742, 0.6928], ["O", 0.3058, 0.4733, 0.9015], ["Ho", 0.7736, 0.7981, 0.8233], ["O", 0.6882, 0.277, 0.7811], ["Ho", 0.2978, 0.0111, 0.9349], ["O", 0.1629, 0.6976, 0.6907], ["Ho", 0.697, 0.0455, 0.6722], ["O", 0.2914, 0.1586, 0.642], ["O", 0.1644, 0.2453, 0.8026], ["Ho", 0.0436, 0.1561, 0.8465], ["O", 0.3361, 0.66, 0.6442], ["Si", 0.3003, 0.9286, 0.8058], ["O", 0.3474, 0.2378, 0.9078], ["O", 0.659, 0.6173, 0.8526], ["Ho", 0.5193, 0.688, 0.6772], ["Ho", 0.0366, 0.3423, 0.9327], ["O", 0.6701, 0.322, 0.9619], ["O", 0.1638, 0.8242, 0.9641], ["Ho", 0.9452, 0.6577, 0.6727], ["Si", 0.5835, 0.3958, 0.6681], ["O", 0.141, 0.1916, 0.6907], ["O", 0.7194, 0.4878, 0.6909], ["O", 0.5001, 0.5228, 0.9638], ["O", 0.3111, 0.9798, 0.7205], ["O", 0.6417, 0.9186, 0.8316], ["O", 0.0983, 0.5414, 0.8913], ["O", 0.4848, 0.3173, 0.8119], ["O", 0.5066, 0.0153, 0.6417], ["O", 0.4779, 0.9942, 0.9631], ["Ho", 0.064, 0.8093, 0.863], ["Si", 0.5304, 0.8364, 0.8033], ["O", 0.8328, 0.2867, 0.9078], ["O", 0.8566, 0.1732, 0.9632], ["O", 0.635, 0.1765, 0.8467], ["O", 0.9496, 0.9197, 0.8554], ["Si", 0.7027, 0.5755, 0.8832], ["Ho", 0.5525, 0.9519, 0.8737], ["O", 0.8494, 0.1889, 0.6414], ["O", 0.9552, 0.579, 0.7651], ["O", 0.3453, 0.4711, 0.7615]]}, "structure_after_r2scan": {"lattice_angstrom": [[9.228, 5.328, 0.0], [-9.228, 5.328, 0.0], [0.0, 0.0, 45.214]], "sites_fractional": [["Si", 0.9975, 0.5009, 0.6067], ["Si", 0.16, 0.8311, 0.6065], ["Si", 0.997, 0.0005, 0.6052], ["Si", 0.1655, 0.3328, 0.6043], ["Si", 0.3329, 0.6669, 0.6081], ["Si", 0.3255, 0.1633, 0.6056], ["Si", 0.5042, 0.4967, 0.6083], ["Si", 0.6644, 0.8341, 0.6072], ["Si", 0.5012, 0.0022, 0.6065], ["Si", 0.6636, 0.3311, 0.6063], ["Si", 0.83, 0.6695, 0.6059], ["Si", 0.8363, 0.1707, 0.6066], ["C", 0.1664, 0.6666, 0.5931], ["C", 0.331, 0.9991, 0.5933], ["C", 0.1636, 0.1666, 0.5907], ["C", 0.3365, 0.5004, 0.5944], ["C", 0.4977, 0.8331, 0.593], ["C", 0.4962, 0.3302, 0.593], ["C", 0.662, 0.6659, 0.5929], ["C", 0.8307, 0.9999, 0.5926], ["C", 0.6675, 0.168, 0.5925], ["C", 0.8303, 0.5, 0.5928], ["C", 0.9976, 0.8346, 0.5919], ["C", 0.0012, 0.3365, 0.5921], ["Si", 0.167, 0.6667, 0.551], ["Si", 0.3329, 0.9996, 0.5509], ["Si", 0.1659, 0.1664, 0.5497], ["Si", 0.3348, 0.5007, 0.5511], ["Si", 0.4993, 0.833, 0.551], ["Si", 0.4992, 0.333, 0.5507], ["Si", 0.6652, 0.6662, 0.5508], ["Si", 0.8325, 0.9996, 0.5507], ["Si", 0.667, 0.1669, 0.5507], ["Si", 0.8329, 0.4998, 0.5508], ["Si", 0.9996, 0.8335, 0.5504], ["Si", 1.0, 0.3339, 0.5504], ["C", 0.1667, 0.5, 0.5366], ["C", 0.3333, 0.8333, 0.5366], ["C", 0.1667, 1.0, 0.5366], ["C", 0.3333, 0.3333, 0.5366], ["C", 0.5, 0.6667, 0.5366], ["C", 0.5, 0.1667, 0.5366], ["C", 0.6667, 0.5, 0.5366], ["C", 0.8333, 0.8333, 0.5366], ["C", 0.6667, 1.0, 0.5366], ["C", 0.8333, 0.3333, 0.5366], ["C", 0.0, 0.6667, 0.5366], ["C", 0.0, 0.1667, 0.5366], ["Si", 0.1667, 0.5, 0.4947], ["Si", 0.3333, 0.8333, 0.4947], ["Si", 0.1667, 1.0, 0.4947], ["Si", 0.3333, 0.3333, 0.4947], ["Si", 0.5, 0.6667, 0.4947], ["Si", 0.5, 0.1667, 0.4947], ["Si", 0.6667, 0.5, 0.4947], ["Si", 0.8333, 0.8333, 0.4947], ["Si", 0.6667, 1.0, 0.4947], ["Si", 0.8333, 0.3333, 0.4947], ["Si", 0.0, 0.6667, 0.4947], ["Si", 0.0, 0.1667, 0.4947], ["C", 0.1667, 0.6667, 0.4808], ["C", 0.3333, 0.0, 0.4808], ["C", 0.1667, 0.1667, 0.4808], ["C", 0.3333, 0.5, 0.4808], ["C", 0.5, 0.8333, 0.4808], ["C", 0.5, 0.3333, 0.4808], ["C", 0.6667, 0.6667, 0.4808], ["C", 0.8333, 0.0, 0.4808], ["C", 0.6667, 0.1667, 0.4808], ["C", 0.8333, 0.5, 0.4808], ["C", 0.0, 0.8333, 0.4808], ["C", 0.0, 0.3333, 0.4808], ["Si", 0.1667, 0.6667, 0.439], ["Si", 0.3333, 0.0, 0.439], ["Si", 0.1667, 0.1667, 0.439], ["Si", 0.3333, 0.5, 0.439], ["Si", 0.5, 0.8333, 0.439], ["Si", 0.5, 0.3333, 0.439], ["Si", 0.6667, 0.6667, 0.439], ["Si", 0.8333, 0.0, 0.439], ["Si", 0.6667, 0.1667, 0.439], ["Si", 0.8333, 0.5, 0.439], ["Si", 0.0, 0.8333, 0.439], ["Si", 0.0, 0.3333, 0.439], ["C", 1.0, 0.5, 0.4252], ["C", 0.1667, 0.8333, 0.4252], ["C", 0.0, 0.0, 0.4252], ["C", 0.1667, 0.3333, 0.4252], ["C", 0.3333, 0.6667, 0.4252], ["C", 0.3333, 0.1667, 0.4252], ["C", 0.5, 0.5, 0.4252], ["C", 0.6667, 0.8333, 0.4252], ["C", 0.5, 1.0, 0.4252], ["C", 0.6667, 0.3333, 0.4252], ["C", 0.8333, 0.6667, 0.4252], ["C", 0.8333, 0.1667, 0.4252], ["Si", 1.0, 0.5, 0.3833], ["Si", 0.1667, 0.8333, 0.3833], ["Si", 0.0, 0.0, 0.3833], ["Si", 0.1667, 0.3333, 0.3833], ["Si", 0.3333, 0.6667, 0.3833], ["Si", 0.3333, 0.1667, 0.3833], ["Si", 0.5, 0.5, 0.3833], ["Si", 0.6667, 0.8333, 0.3833], ["Si", 0.5, 1.0, 0.3833], ["Si", 0.6667, 0.3333, 0.3833], ["Si", 0.8333, 0.6667, 0.3833], ["Si", 0.8333, 0.1667, 0.3833], ["C", 0.1667, 0.6667, 0.3694], ["C", 0.3333, 0.0, 0.3694], ["C", 0.1667, 0.1667, 0.3694], ["C", 0.3333, 0.5, 0.3694], ["C", 0.5, 0.8333, 0.3694], ["C", 0.5, 0.3333, 0.3694], ["C", 0.6667, 0.6667, 0.3694], ["C", 0.8333, 0.0, 0.3694], ["C", 0.6667, 0.1667, 0.3694], ["C", 0.8333, 0.5, 0.3694], ["C", 0.0, 0.8333, 0.3694], ["C", 0.0, 0.3333, 0.3694], ["H", 0.1667, 0.6667, 0.3457], ["H", 0.3333, 0.0, 0.3457], ["H", 0.1667, 0.1667, 0.3457], ["H", 0.3333, 0.5, 0.3457], ["H", 0.5, 0.8333, 0.3457], ["H", 0.5, 0.3333, 0.3457], ["H", 0.6667, 0.6667, 0.3457], ["H", 0.8333, 0.0, 0.3457], ["H", 0.6667, 0.1667, 0.3457], ["H", 0.8333, 0.5, 0.3457], ["H", 0.0, 0.8333, 0.3457], ["H", 0.0, 0.3333, 0.3457], ["Si", 0.0033, 0.4969, 0.9993], ["Si", 0.1656, 0.8297, 0.0007], ["Si", 0.0034, 0.0001, 0.9991], ["Si", 0.171, 0.3329, 0.9994], ["Si", 0.3327, 0.6652, 0.9992], ["Si", 0.3368, 0.1694, 0.0003], ["Si", 0.4998, 0.5036, 0.0003], ["Si", 0.6676, 0.833, 0.0004], ["Si", 0.4947, 0.9959, 0.9997], ["Si", 0.6689, 0.3303, 0.9985], ["Si", 0.836, 0.6689, 0.9987], ["Si", 0.8395, 0.1661, 0.9998], ["C", 0.1669, 0.6642, 0.0138], ["C", 0.332, 0.9993, 0.0139], ["C", 0.1688, 0.166, 0.0136], ["C", 0.3341, 0.5005, 0.0141], ["C", 0.5001, 0.8326, 0.0134], ["C", 0.5045, 0.3364, 0.0131], ["C", 0.6693, 0.6672, 0.0135], ["C", 0.8356, 0.999, 0.0135], ["C", 0.6677, 0.1637, 0.0125], ["C", 0.8351, 0.4995, 0.0119], ["C", 0.0005, 0.8326, 0.0137], ["C", 0.0028, 0.3325, 0.0138], ["Si", 0.1666, 0.6658, 0.0555], ["Si", 0.3327, 0.9997, 0.0556], ["Si", 0.1668, 0.1663, 0.0553], ["Si", 0.3332, 0.5001, 0.0555], ["Si", 0.4999, 0.8331, 0.0554], ["Si", 0.501, 0.3342, 0.0553], ["Si", 0.6674, 0.6667, 0.0555], ["Si", 0.8338, 0.9998, 0.0554], ["Si", 0.6668, 0.166, 0.0551], ["Si", 0.8335, 0.5, 0.0548], ["Si", 0.9998, 0.8332, 0.0554], ["Si", 0.0006, 0.3333, 0.0555], ["C", 0.1667, 0.5, 0.0695], ["C", 0.3333, 0.8333, 0.0695], ["C", 0.1667, 1.0, 0.0695], ["C", 0.3333, 0.3333, 0.0695], ["C", 0.5, 0.6667, 0.0695], ["C", 0.5, 0.1667, 0.0695], ["C", 0.6667, 0.5, 0.0695], ["C", 0.8333, 0.8333, 0.0695], ["C", 0.6667, 1.0, 0.0695], ["C", 0.8333, 0.3333, 0.0695], ["C", 0.0, 0.6667, 0.0695], ["C", 0.0, 0.1667, 0.0695], ["Si", 0.1667, 0.5, 0.1114], ["Si", 0.3333, 0.8333, 0.1114], ["Si", 0.1667, 1.0, 0.1114], ["Si", 0.3333, 0.3333, 0.1114], ["Si", 0.5, 0.6667, 0.1114], ["Si", 0.5, 0.1667, 0.1114], ["Si", 0.6667, 0.5, 0.1114], ["Si", 0.8333, 0.8333, 0.1114], ["Si", 0.6667, 1.0, 0.1114], ["Si", 0.8333, 0.3333, 0.1114], ["Si", 0.0, 0.6667, 0.1114], ["Si", 0.0, 0.1667, 0.1114], ["C", 0.1667, 0.6667, 0.1253], ["C", 0.3333, 0.0, 0.1253], ["C", 0.1667, 0.1667, 0.1253], ["C", 0.3333, 0.5, 0.1253], ["C", 0.5, 0.8333, 0.1253], ["C", 0.5, 0.3333, 0.1253], ["C", 0.6667, 0.6667, 0.1253], ["C", 0.8333, 0.0, 0.1253], ["C", 0.6667, 0.1667, 0.1253], ["C", 0.8333, 0.5, 0.1253], ["C", 0.0, 0.8333, 0.1253], ["C", 0.0, 0.3333, 0.1253], ["Si", 0.1667, 0.6667, 0.1671], ["Si", 0.3333, 0.0, 0.1671], ["Si", 0.1667, 0.1667, 0.1671], ["Si", 0.3333, 0.5, 0.1671], ["Si", 0.5, 0.8333, 0.1671], ["Si", 0.5, 0.3333, 0.1671], ["Si", 0.6667, 0.6667, 0.1671], ["Si", 0.8333, 0.0, 0.1671], ["Si", 0.6667, 0.1667, 0.1671], ["Si", 0.8333, 0.5, 0.1671], ["Si", 0.0, 0.8333, 0.1671], ["Si", 0.0, 0.3333, 0.1671], ["C", 1.0, 0.5, 0.1809], ["C", 0.1667, 0.8333, 0.1809], ["C", 0.0, 0.0, 0.1809], ["C", 0.1667, 0.3333, 0.1809], ["C", 0.3333, 0.6667, 0.1809], ["C", 0.3333, 0.1667, 0.1809], ["C", 0.5, 0.5, 0.1809], ["C", 0.6667, 0.8333, 0.1809], ["C", 0.5, 1.0, 0.1809], ["C", 0.6667, 0.3333, 0.1809], ["C", 0.8333, 0.6667, 0.1809], ["C", 0.8333, 0.1667, 0.1809], ["Si", 1.0, 0.5, 0.2227], ["Si", 0.1667, 0.8333, 0.2227], ["Si", 0.0, 0.0, 0.2227], ["Si", 0.1667, 0.3333, 0.2227], ["Si", 0.3333, 0.6667, 0.2227], ["Si", 0.3333, 0.1667, 0.2227], ["Si", 0.5, 0.5, 0.2227], ["Si", 0.6667, 0.8333, 0.2227], ["Si", 0.5, 1.0, 0.2227], ["Si", 0.6667, 0.3333, 0.2227], ["Si", 0.8333, 0.6667, 0.2227], ["Si", 0.8333, 0.1667, 0.2227], ["C", 0.1667, 0.6667, 0.2367], ["C", 0.3333, 0.0, 0.2367], ["C", 0.1667, 0.1667, 0.2367], ["C", 0.3333, 0.5, 0.2367], ["C", 0.5, 0.8333, 0.2367], ["C", 0.5, 0.3333, 0.2367], ["C", 0.6667, 0.6667, 0.2367], ["C", 0.8333, 0.0, 0.2367], ["C", 0.6667, 0.1667, 0.2367], ["C", 0.8333, 0.5, 0.2367], ["C", 0.0, 0.8333, 0.2367], ["C", 0.0, 0.3333, 0.2367], ["H", 0.1667, 0.6667, 0.2604], ["H", 0.3333, 0.0, 0.2604], ["H", 0.1667, 0.1667, 0.2604], ["H", 0.3333, 0.5, 0.2604], ["H", 0.5, 0.8333, 0.2604], ["H", 0.5, 0.3333, 0.2604], ["H", 0.6667, 0.6667, 0.2604], ["H", 0.8333, 0.0, 0.2604], ["H", 0.6667, 0.1667, 0.2604], ["H", 0.8333, 0.5, 0.2604], ["H", 0.0, 0.8333, 0.2604], ["H", 0.0, 0.3333, 0.2604], ["O", 0.5734, 0.6694, 0.7273], ["O", 0.6677, 0.8283, 0.9636], ["O", 0.5226, 0.4867, 0.6472], ["Ho", 0.3666, 0.4338, 0.8103], ["O", 0.5379, 0.6707, 0.8016], ["O", 0.8232, 0.6778, 0.6412], ["O", 0.3243, 0.5227, 0.7041], ["O", 0.354, 0.1808, 0.9641], ["O", 0.4546, 0.2745, 0.6887], ["O", 0.6203, 0.382, 0.887], ["Si", 0.968, 0.6737, 0.7906], ["Ho", 0.1362, 0.4736, 0.6753], ["O", 0.9609, 0.7467, 0.7163], ["O", 0.1658, 0.3177, 0.6417], ["Ho", 0.3031, 0.1639, 0.7229], ["O", 0.9225, 0.2497, 0.8407], ["Ho", 0.9532, 0.176, 0.7214], ["Ho", 0.3241, 0.876, 0.6723], ["O", 0.6461, 0.3249, 0.6426], ["O", 0.0677, 0.0795, 0.7504], ["O", 0.9694, 0.3858, 0.71], ["O", 0.4888, 0.2678, 0.7514], ["Ho", 0.849, 0.3673, 0.8677], ["O", 0.1748, 0.3332, 0.9639], ["Si", 0.1538, 0.1661, 0.6555], ["Ho", 0.5117, 0.9539, 0.7368], ["O", 0.2716, 0.9528, 0.8388], ["O", 0.2831, 0.2637, 0.8571], ["O", 0.1488, 0.8086, 0.7868], ["Ho", 0.8376, 0.8663, 0.9332], ["O", 0.0072, 0.4919, 0.9624], ["O", 0.8747, 0.5998, 0.8878], ["Ho", 0.8153, 0.8018, 0.7356], ["O", 0.0792, 0.1985, 0.8964], ["O", 0.6584, 0.6219, 0.9126], ["Si", 0.5176, 0.2251, 0.7839], ["O", 0.4088, 0.0414, 0.7854], ["O", 0.9467, 0.6377, 0.8253], ["O", 0.3507, 0.7106, 0.7461], ["Ho", 0.6666, 0.1102, 0.9356], ["O", 0.7005, 0.1453, 0.7166], ["Ho", 0.9999, 0.6532, 0.9349], ["O", 0.0128, 0.025, 0.6417], ["Si", 0.2598, 0.5522, 0.8783], ["O", 0.9349, 0.2118, 0.7684], ["Si", 0.2527, 0.2813, 0.892], ["Si", 0.0264, 0.1359, 0.7807], ["Ho", 0.142, 0.7204, 0.7361], ["O", 0.4744, 0.0532, 0.9006], ["O", 0.6584, 0.8367, 0.6436], ["Si", 0.3969, 0.5866, 0.7374], ["O", 0.3816, 0.7153, 0.889], ["O", 0.9986, 0.9941, 0.9629], ["Ho", 0.7607, 0.1342, 0.8074], ["O", 0.6703, 0.9237, 0.9101], ["O", 0.8453, 0.6802, 0.9614], ["Ho", 0.4856, 0.681, 0.9326], ["O", 0.1455, 0.8241, 0.6426], ["O", 0.8096, 0.9604, 0.7068], ["O", 0.9065, 0.0156, 0.8035], ["O", 0.2722, 0.5127, 0.8449], ["O", 0.1063, 0.8538, 0.9083], ["Ho", 0.7722, 0.3628, 0.7322], ["Ho", 0.4563, 0.1902, 0.8617], ["Ho", 0.5265, 0.3697, 0.937], ["O", 0.6124, 0.9314, 0.7772], ["O", 0.8661, 0.7431, 0.7814], ["O", 0.9976, 0.5038, 0.6429], ["O", 0.3356, 0.6675, 0.9632], ["O", 0.3765, 0.8077, 0.812], ["O", 0.4987, 0.8567, 0.6937], ["O", 0.3115, 0.4538, 0.9012], ["Ho", 0.7749, 0.7814, 0.8228], ["O", 0.6833, 0.2559, 0.7802], ["Ho", 0.298, 0.0002, 0.9347], ["O", 0.1569, 0.6737, 0.6914], ["Ho", 0.697, 0.0298, 0.6721], ["O", 0.2935, 0.1584, 0.6421], ["O", 0.1603, 0.2305, 0.8025], ["Ho", 0.0412, 0.1402, 0.846], ["O", 0.3342, 0.6603, 0.6452], ["Si", 0.2989, 0.9051, 0.8065], ["O", 0.3412, 0.2143, 0.9079], ["O", 0.6658, 0.6054, 0.8531], ["Ho", 0.5173, 0.6727, 0.6768], ["Ho", 0.0327, 0.3335, 0.9324], ["O", 0.665, 0.3181, 0.9615], ["O", 0.1602, 0.82, 0.9644], ["Ho", 0.9461, 0.6469, 0.6724], ["Si", 0.5844, 0.3874, 0.6682], ["O", 0.1404, 0.1817, 0.6908], ["O", 0.7222, 0.4759, 0.6912], ["O", 0.4991, 0.5152, 0.9637], ["O", 0.3111, 0.9574, 0.7192], ["O", 0.6429, 0.9019, 0.8318], ["O", 0.0985, 0.5122, 0.8908], ["O", 0.4805, 0.2945, 0.812], ["O", 0.5075, 0.0055, 0.6427], ["O", 0.4771, 0.9924, 0.9633], ["Ho", 0.0582, 0.7951, 0.8633], ["Si", 0.5304, 0.8164, 0.8037], ["O", 0.8284, 0.2731, 0.9077], ["O", 0.8519, 0.1696, 0.9632], ["O", 0.6344, 0.1593, 0.847], ["O", 0.946, 0.9054, 0.8557], ["Si", 0.7031, 0.5597, 0.8839], ["Ho", 0.5488, 0.9323, 0.8736], ["O", 0.8471, 0.1803, 0.6422], ["O", 0.9528, 0.5611, 0.7649], ["O", 0.3454, 0.4602, 0.7616]]}, "definitions": "The barrier for holes is the channel's valence edge less the insulator's, and that for electrons is the insulator's conduction edge less the channel's. By our own rule, the glass's valence edge passes over one filled level for every 20 anions, which in oxides usually puts it 0.2 to 0.7 eV under the highest, and with nitrogen can put it further. Its conduction edge passes over up to as many empty levels that are spread over fewer than ten atoms.", "run_times": ["r²SCAN and HSE06 on the channel's crystal in our DFT code (8 atoms): 8 s on 16 vCPUs (Intel Xeon).", "melt, quench and vibrations of the glass with PET-MAD, 6 runs (106 atoms): 1,112 to 1,254 s each on 4 vCPUs (Intel Xeon).", "r²SCAN relaxation of the glass in our DFT code, 6 runs (106 atoms): 149 to 570 s each on 16 vCPUs (Intel Xeon).", "levels of the glass in our DFT code, once with HSE06 and twice with dielectric-dependent PBE0, 6 runs (106 atoms): 219 to 555 s each on 16 vCPUs (AMD EPYC, Intel Xeon).", "melt and quench of the insulator on the channel with PET-MAD, 10 runs (278 atoms): 592 to 1,473 s each on 16 vCPUs (AMD EPYC, Intel Xeon).", "r²SCAN relaxation of the stack in our DFT code, 10 runs (374 atoms): 213 to 825 s each on 16 vCPUs (AMD EPYC, Intel Xeon)."]}